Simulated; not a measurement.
{"formula": "GeSbS", "space_group": "C2/m", "property": "electric field gradients and quadrupole couplings", "method": {"name": "r²SCAN+rVV10", "program": "dft", "known_error": "In our tests on 74 crystals, 83 quadrupole couplings of various elements lay typically 10% from the measured ones, and within 25% four times in five, though small ones can be far off."}, "notes": ["The gradients are for atoms at rest. Vzz is the tensor's principal value of largest size. A coupling is the size of eQVzz/h, for the isotope's tabulated quadrupole moment Q (Stone, IAEA, INDC(NDS)-0833, 2021).", "Spin–orbit coupling is left out, which can move the gradients at and beside Sb. In our tests it moved some heavy elements' by next to nothing, and Bi's in Bi₂Se₃ by over half."], "caution": "Some of these results are doubtful; see the notes after them.", "values": {"sites": {"Ge": {"Vzz_1e21_V_per_m2": 5.5, "asymmetry": 0.43, "isotope": "73Ge", "quadrupole_coupling_size_MHz": 26.1, "highest_NQR_line_MHz": 4.28}, "Sb": {"Vzz_1e21_V_per_m2": -19.1, "asymmetry": 0.36, "Vzz_axis": "at 37° to its shortest bond (to Ge)", "isotope": "121Sb", "quadrupole_coupling_size_MHz": 251, "highest_NQR_line_MHz": 73.6}, "S": {"Vzz_1e21_V_per_m2": -15.2, "asymmetry": 0.22, "isotope": "33S", "quadrupole_coupling_size_MHz": 25.6, "highest_NQR_line_MHz": 12.9}}}, "structure": {"cell": {"a": 14.663, "b": 3.292, "c": 7.068, "beta": 114.19}, "sites": [["Ge", "4i", 0.0715, 0, 0.3631], ["Sb", "4i", 0.1288, 0, 0.7751], ["S", "4i", 0.3646, 0, 0.7583]], "relaxed_in": "r²SCAN+rVV10", "starting_structure": "a calculated one from the Alexandria database"}, "ground_state": {"method": "r²SCAN+rVV10", "program": "dft", "energy_above_hull_meV_per_atom": 68, "magnetic_order": "none"}, "notes_on_the_results": {"notes": ["By Löwdin's projections, Sb's p orbital along the axis of Vzz holds 1.13 electrons, and the two across it 0.97 each on average. These counts move charge from anions to cations, so they compare only between sites with like neighbours, and to about 0.03 electron. In our tests an imbalance of under 0.2 electron followed the gradient poorly.", "At Ge and S, a coarser mesh of k-points may change the gradient by up to a quarter, or by 0.04 × 10²¹ V/m² where it is small."]}, "run_times": {"this_property": ["r²SCAN+rVV10 single point with electric field gradients, 2 runs (6 atoms): 13 s (1,323 k-points) and 24 s (2,592 k-points) on 16 vCPUs (AMD EPYC).", "r²SCAN+rVV10 single point (6 atoms, 648 k-points): 12 s on 16 vCPUs (AMD EPYC).", "Together these used 13 vCPU-minutes."]}}